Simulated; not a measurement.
{"formula": "Zn3TeSe2", "space_group": "Cc", "property": "point defect", "of": {"defect": "Se vacancy", "site": ["Se", "4a", 0.3912, 0.4172, 0.1319]}, "method": {"name": "HSE06 supercell at one k-point, with the atoms held where r²SCAN+rVV10 left them after a search in PBEsol, and corrected for its size", "program": "VASP 6.6.1, with our DFT code for the band gap and the permittivities, and pydefect 0.10.1 for the correction", "known_error": "Seven anion vacancies' levels were 0.5 eV from measured ones on average."}, "notes": ["The remaining notes are on the crystal's structure and ground state.", "The gap in r²SCAN+rVV10 is typically 20 to 30% too narrow, by our tests.", "With spin–orbit coupling a gap in r²SCAN+rVV10 is usually too narrow, so it needn't be nearer the real one than the gap without."], "caution": "Some of these results are doubtful; see the notes after them.", "structure": {"cell": {"a": 7.088, "b": 12.278, "c": 7.086, "beta": 109.43}, "sites": [["Zn", "4a", 0, 0.0824, 0], ["Zn", "4a", 0.0215, 0.2409, 0.5016], ["Zn", "4a", 0.0264, 0.4066, 0.0202], ["Te", "4a", 0.3911, 0.0853, 0.1315], ["Se", "4a", 0.39, 0.2541, 0.6326], ["Se", "4a", 0.3912, 0.4172, 0.1319]], "relaxed_in": "r²SCAN+rVV10", "starting_structure": "a calculated one from the Alexandria database"}, "values": {"host_band_gap_eV": 2.27, "stable_charges": [2, 0], "further_charges_may_be_stable": true, "transition_levels": [{"charges": "+2/0", "above_valence_band_eV": 1.06, "below_conduction_band_eV": 1.21}]}, "ground_state": {"method": "r²SCAN+rVV10", "program": "our DFT code", "energy_above_hull_meV_per_atom": 14, "magnetic_order": "none"}, "notes_on_the_results": {"notes": ["Charges from +2 to 0 were calculated, in a supercell of 48 atoms whose images lie 10.8 Å apart. There, at one mean-value k-point, away from Γ, VASP relaxed eight defect structures with PBEsol, and then, with r²SCAN+rVV10, the best at each charge that the defect held. A relaxation stops, often at its first step in the second functional, once it is predicted to gain under 4 meV more in the first or 8 meV in the second, and that gain is counted. One that runs out of steps may have up to 50 meV left. The size correction (after Kumagai and Oba) uses a static permittivity of 9.8. Of two sites it is on the one that is lowest at a charge of +2, by 0.00 eV in PBEsol. Its other charges were started only there, and on another site its levels may differ.", "VASP then ran HSE06 on three of the defect's structures and on the perfect cell, with the atoms held. Those are the states that were stable in r²SCAN or might become so, and the hybrid hasn't tested any other charge. The valence-band top is the perfect cell's highest level, moved by r²SCAN's step from its k-point to the true top, and the gap of 2.3 eV is HSE06's by our DFT code. These values leave out spin–orbit coupling, which narrows the ground state's gap by 0.16 eV.", "As the Fermi level rises through the gap, the defect's charge seems to go from +2 to 0. (+2/0) lies 1.06 eV above the valence-band top and 1.21 eV below the conduction-band bottom. It takes more than one electron at once (negative U), and there the charge +1 lies 0.45 eV higher. No negative state was found to be stable in the gap.", "Counting from the valence-band top, the study from r²SCAN+rVV10's energies, in the same gap, has (+2/0) at 0.93 eV.", "At a charge of +2, its 4 nearest Zn (at first 2.46 Å away) move about 0.6 Å outwards. At a charge of 0, its 4 nearest Zn (at first 2.46 Å away) move by up to 0.5 Å outwards and 0.7 Å inwards.", "No run was made at a negative charge, since the search stops where PBEsol shows no level of the defect's own for more electrons, so such a state isn't ruled out.", "The study in r²SCAN has these doubts, which the hybrid hasn't tested. A separate search, for the crystal's doping limits, found this defect lower, with a formation energy at the valence-band top of 4.14 eV at a charge of −1, 5.75 eV at −2 and 8.72 eV at −3, though perhaps on another site. So a stable charge or a level may be missing or wrong here."]}, "run_times": {"this_property": ["Our DFT code, r²SCAN single point (12 atoms, 36 k-points): 19 s on 4 vCPUs (Intel Xeon Platinum 8259CL).", "Our DFT code, r²SCAN single point (12 atoms, 135 k-points): 13 s on 16 vCPUs (Intel Xeon).", "Our DFT code, r²SCAN single point with band energies (12 atoms, 36 k-points, bands at 64 k-points): 9 s on 16 vCPUs (AMD EPYC).", "Our DFT code, r²SCAN single point with band energies, 2 runs (12 atoms): 10 s (36 k-points, bands at 5 k-points) and 36 s (4×4×4 k-mesh, bands at 4 k-points) on 4 vCPUs.", "Our DFT code, HSE06 single point (12 atoms, 36 k-points): 76 s on 16 vCPUs (AMD EPYC).", "Our DFT code, r²SCAN DFPT Γ-point phonons, permittivity and Born charges with their ground state (12 atoms, 60 k-points, 6×6×6 k-mesh for the density and further k-points of its own for the field's response): 10 s on one H100 GPU.", "pydefect, finite-size charge corrections, 9 runs: 2 s each on 4 vCPUs (AMD EPYC), summing to 18 s.", "Its runs, timed or not, include those on the perfect crystal, and the semilocal search for the defect's structures."]}}